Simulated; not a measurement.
{"formula": "MoRh2Al8", "space_group": "Immm", "property": "orbital make-up of the electronic states", "method": {"name": "r²SCAN, with Löwdin's projections of the states", "program": "our DFT code", "known_error": "In our tests on 61 crystals, our DFT code and VASP agreed within 0.05 eV on a centre and 1 point on a share nine times in ten, but another choice of orbitals often changes a share by 10 to 60% of itself, and typically moves a centre by 0.1 eV, or by 0.3 for an early metal's d and 0.7 for a metal's p."}, "notes": ["Our DFT code projects the states on free atoms' orbitals, made orthogonal by Löwdin's method, and our own script averages over energy, so counts and shares are approximate.", "A shell's centre is the mean energy of the middle 80% of its filled states, over all its element's atoms, and its marks are the means around their 10% and 90% points. Its count includes its share of the bonds, so a formally empty shell has one too.", "Energies are from the Fermi level, and states are counted down to −12 eV, or −17 for Mo 4d and Al 3p. A shell may have gaps between its marks, so its centre is a mean and needn't be a level. Weight in a distant band can pull a mark far out, and the centre too.", "Densities of states are of both spins, and are converged to about 5%, except beside narrow peaks and in dips. Those at the Fermi level are averaged over about 0.1 eV, so beside a steep edge they take in its tail.", "The rest of the states lies in shells that aren't named, such as most elements' outer s, or in no orbital, as between the atoms. Most metals' empty p shells aren't projected on, so their neighbours' counts and shares take in part of that weight.", "The remaining notes are on the crystal's structure and ground state.", "r²SCAN can give a metal moments that are too large, or that the real one lacks, and can choose the wrong order."], "caution": "The crystal's structure or ground state is in some doubt; see the notes after the results.", "values": {"filled_shells": {"Mo 4d": {"electrons_per_atom": 5.8, "centre_eV": -2.63, "lower_mark_eV": -5.5, "upper_mark_eV": -0.9}, "Rh 4d": {"electrons_per_atom": 8.5, "centre_eV": -3.62, "lower_mark_eV": -5.6, "upper_mark_eV": -1.9}, "Al 3p": {"electrons_per_atom": 2.1, "centre_eV": -4.4, "lower_mark_eV": -8.5, "upper_mark_eV": -1.3}}, "states_at_the_fermi_level_per_eV_per_atom": 0.15, "mean_states_per_eV_per_atom_in_ranges_from_the_fermi_level": {"−1.5 to 0 eV": 0.27, "−0.3 to 0 eV": 0.14, "0 to 0.3 eV": 0.17, "0 to 1.5 eV": 0.34}, "shares_at_the_fermi_level_percent": {"Al 3p": 49, "Rh 4d": 21, "Mo 4d": 17, "the rest": 14}, "states_at_the_fermi_level_per_eV_per_atom_of_its_element": {"Mo 4d": 0.27, "Rh 4d": 0.17, "Al 3p": 0.1}}, "structure": {"cell": {"a": 4.023, "b": 7.437, "c": 11.055}, "sites": [["Mo", "2a", 0, 0, 0], ["Rh", "4i", 0, 0, 0.2983], ["Al", "4h", 0, 0.1901, 0.5], ["Al", "4j", 0.5, 0, 0.1505], ["Al", "8l", 0, 0.2788, 0.1599]], "relaxed_in": "r²SCAN", "starting_structure": "a calculated one from the Alexandria database"}, "ground_state": {"method": "r²SCAN", "program": "our DFT code", "energy_above_hull_meV_per_atom": 23, "magnetic_order": "ferromagnetic", "kind_of_order_is_decided_in_this_method": false}, "notes_on_the_results": {"notes": ["Within 1.5 eV of the Fermi level the density of states, per eV and atom and averaged over about 0.1 eV, is highest (0.46) at +0.55 eV. Within 1.5 eV of the Fermi level it is lowest (0.14) at −0.15 eV.", "The remaining notes are on the crystal's structure and ground state.", "The magnetic order is undecided, since the lowest states are too close to rank with confidence."]}, "run_times": {"this_property": ["Our DFT code, r²SCAN single point with density of states (11 atoms, 10×10×10 k-mesh, 19×19×19 k-mesh for the density of states, spin-polarised): 1.8 min on 16 vCPUs (AMD EPYC)."]}}